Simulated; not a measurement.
{"formula": "CaAu2SnGe", "space_group": "P4/nmm", "property": "Bader charges", "method": {"name": "r²SCAN, with Bader's analysis of the density", "program": "our DFT code", "known_error": "In our tests on over 100 crystals, our DFT code's and VASP's mean charges of an element differed by 0.01 e in the median, and by about 0.3 e at most, in perchlorates, where our DFT code's match a calculation with all the electrons."}, "notes": ["Sites are numbered by element in the order of the structure's list, and are given only where an element's atoms differ by 0.05 e or more.", "A Bader charge is not an oxidation state: in a salt it's usually smaller, and in an alloy it also counts how the atoms share the space.", "Our own script averages the atoms' charges, and gives any maximum of the density on a bond between two like atoms of a non-metal or metalloid to those atoms.", "Electrons between the atoms, as in an electride, count as an atom's unless the density has a maximum there.", "The values leave out spin–orbit coupling."], "structure": {"origin_choice": 2, "cell": {"a": 4.445, "c": 11.243}, "sites": [["Ca", "2c", 0.25, 0.25, 0.2219], ["Au", "2a", 0.75, 0.25, 0], ["Au", "2c", 0.25, 0.25, 0.6563], ["Sn", "2b", 0.75, 0.25, 0.5], ["Ge", "2c", 0.25, 0.25, 0.8754]], "relaxed_in": "r²SCAN", "starting_structure": "a calculated one from the Open Quantum Materials Database"}, "values": {"mean_charges_e": {"Ca": 1.48, "Au": -0.94, "Sn": 0.29, "Ge": 0.1}, "charges_of_unlike_sites_e": {"Au1": -0.73, "Au2": -1.14}, "mean_basin_volumes_Å3": {"Ca": 15.0, "Au": 26.7, "Sn": 23.9, "Ge": 18.8}}, "ground_state": {"method": "r²SCAN", "program": "our DFT code", "energy_above_hull_meV_per_atom": 39, "magnetic_order": "none"}, "run_times": {"this_property": ["Our DFT code, r²SCAN single point with Bader charges (10 atoms, 384 k-points): 35 s on 4 vCPUs (AMD EPYC)."]}}